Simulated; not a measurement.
{"formula": "BaSrZrSnO6", "space_group": "F-43m", "property": "Seebeck coefficient against doping and temperature", "of": {"carriers": "electrons"}, "method": {"name": "Boltzmann equation at a constant relaxation time, on HSE06's bands with spin–orbit coupling", "program": "The DFT code and BoltzTraP2 26.3.1", "known_error": "In our only tests with gaps over 1 eV in r²SCAN, on three oxides and TiCoSb, whose gaps reach 2.2 eV, it fell short of all 14 measured coefficients, typically by a third. Our tests had bands that were fitted to HSE06's levels at fewer k-points."}, "notes": ["Each mass is that of one parabolic band with as many electrons and the same conductivity or Seebeck coefficient.", "While one sign of carrier conducts, the coefficient depends on how the relaxation time changes with energy, and not on its length. The second set of values has scattering in proportion to the density of states, which in doped crystals missed measurements by more, nearly always falling short, and sometimes had the wrong sign.", "Doping only moves the Fermi level in the static crystal's bands, which is crude at 10²¹ per cm³. Phonon drag and polarons are left out, and whether the crystal can be so doped or so heated isn't calculated.", "The remaining notes are on the crystal's structure and ground state.", "The gap in r²SCAN is typically 20 to 30% too narrow, by our tests."], "structure": {"cell": {"a": 8.27}, "sites": [["Ba", "4a", 0, 0, 0], ["Sr", "4b", 0.5, 0.5, 0.5], ["Zr", "4c", 0.25, 0.25, 0.25], ["Sn", "4d", 0.75, 0.75, 0.75], ["O", "24g", 0.5016, 0.25, 0.25]], "relaxed_in": "r²SCAN", "starting_structure": "a calculated one from the Materials Project"}, "values": {"net_doping_per_cm3": [1e+18, 1e+19, 1e+20, 1e+21], "seebeck_coefficient_microvolt_per_K": {"300 K": [-412, -234, -121, -60], "600 K": [-584, -390, -223, -116], "900 K": [-694, -498, -311, -167]}, "seebeck_coefficient_with_scattering_by_density_of_states_microvolt_per_K": {"300 K": [-318, -132, -34, 17], "600 K": [-440, -247, -87, 6], "900 K": [-536, -339, -156, -24]}, "conductivity_over_relaxation_time_1e18_per_ohm_m_s": {"300 K": [0.07, 0.68, 6.2, 38], "600 K": [0.056, 0.55, 5.0, 34], "900 K": [0.04, 0.4, 3.8, 29]}, "fermi_level_above_the_conduction_band_bottom_eV": {"300 K": [-0.05, 0.02, 0.12, 0.29], "600 K": [-0.18, -0.06, 0.07, 0.26], "900 K": [-0.37, -0.19, -0.01, 0.21]}, "conductivity_mass_in_electron_masses": {"300 K": [0.4, 0.41, 0.46, 0.75], "600 K": [0.51, 0.51, 0.56, 0.84], "900 K": [0.71, 0.71, 0.75, 0.98]}, "seebeck_mass_in_electron_masses": {"300 K": [0.53, 0.6, 0.99, 2.0], "600 K": [1.0, 1.0, 1.3, 2.2], "900 K": [1.6, 1.6, 1.7, 2.4]}, "highest_power_factor_over_relaxation_time_1e10_W_per_m_K2_s": {"300 K": 13, "600 K": 45, "900 K": 80}, "doping_at_that_power_factor_per_cm3": {"300 K": 1e+21, "600 K": 1e+21, "900 K": 1e+21}, "seebeck_coefficient_at_that_power_factor_microvolt_per_K": {"300 K": -60, "600 K": -116, "900 K": -167}, "with_a_coefficient_of_at_least_100_microvolt_per_K": {"highest_power_factor_over_relaxation_time_1e10_W_per_m_K2_s": {"300 K": 9.7}, "doping_at_that_power_factor_per_cm3": {"300 K": 2e+20}, "seebeck_coefficient_at_that_power_factor_microvolt_per_K": {"300 K": -100}}, "gap_of_these_bands_eV": 6.01}, "ground_state": {"method": "r²SCAN", "program": "dft", "energy_above_hull_meV_per_atom": 20, "magnetic_order": "none"}, "notes_on_the_results": {"notes": ["HSE06's levels were calculated at every k-point. A rough fit to them, from r²SCAN's bands, served only to choose the first of those k-points.", "The bands have a gap of 6.01 eV, against a gap of 5.04 eV in r²SCAN with spin–orbit coupling.", "Within 0.3 eV of their bottom, the conduction bands have minima at Γ (one valley), at X (3 valleys, 0.09 eV higher), at Γ (one valley, shared by 2 bands, 0.22 eV higher) and at Γ (one valley, 0.30 eV higher). Valleys with a barrier of under 15 meV between them count as one. Where two bands cross, the interpolation can make the crossing look like a valley.", "The sums count the calculated bands' states within 1.2 eV of the band edges, with BoltzTraP2's limit on the Fermi function's argument (fd._FD_XMAX) set to 60. For the second set, our script finds the mean squared velocity at each energy in bins of 0.005 meV, on up to eight randomly shifted k-meshes.", "BoltzTraP2 interpolated the bands from 72 k-points that symmetry leaves distinct, and misses further points near the edges by about 1 meV. As a check, the sums were repeated with those further points in the interpolation, with other random shifts. That changes the given tables of Seebeck coefficients and conductivities by 2% or less, with a coefficient's size taken as at least 86 μV/K and at most 500.", "The highest power factor is sought among the dopings of 10¹⁷ to 10²¹ per cm³ that give the coefficient the carriers' own sign, and leave the Fermi level within 0.5 eV of the gap. At 300, 600 and 900 K it is still rising at one of those limits. At 300 K its coefficient is under 100 μV/K in size, so the carriers' own conduction of heat would leave a poor thermoelectric."]}, "run_times": {"this_property": ["r²SCAN+SOC single point with band energies, 5 runs (10 atoms, 4×4×4 k-mesh): from 12 s (bands at 2 k-points) to 27 s (bands at 20 k-points) on 4 vCPUs, summing to 1.7 min.", "r²SCAN+SOC single point with band energies (10 atoms, 4×4×4 k-mesh, bands at 63 k-points): 12 s on 16 vCPUs (AMD EPYC).", "Gaussian-process model of a hybrid's correction to the bands, 5 runs: 1 to 5 s each on 4 vCPUs (AMD EPYC), summing to 14 s.", "HSE06+SOC single point with band energies, 4 runs (10 atoms, 3×3×3 k-mesh, light settings): from 30 s (bands at 10 k-points) to 2.1 min (bands at 20 k-points) on 16 vCPUs, summing to 4.2 min.", "HSE06+SOC single point with band energies (10 atoms, 3×3×3 k-mesh, bands at 90 k-points, light settings): 7.0 min on 16 vCPUs (Intel Xeon).", "HSE06+SOC single point with band energies (10 atoms, 3×3×3 k-mesh, bands at 8 k-points, light settings): 3.7 min on 4 vCPUs (Intel Xeon).", "BoltzTraP2, band interpolation and Boltzmann transport, 2 runs (10 atoms, 30 bands): 60 s (72 irreducible k-points) and 71 s (96 irreducible k-points) on 4 vCPUs (AMD EPYC).", "BoltzTraP2, band interpolation and search for valleys (10 atoms, 30 bands, 72 irreducible k-points): 5 s on 4 vCPUs (AMD EPYC).", "Together these used 3.6 vCPU-hours."]}}